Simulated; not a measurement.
{"formula": "K2Zn2BiAs", "space_group": "P-6m2", "property": "band gap", "method": {"name": "HSE06, without phonons or spin–orbit coupling, but for the values that name the coupling", "program": "dft", "known_error": "In our tests HSE06 closed several narrow gaps, of up to 0.3 eV, and an optical one of 0.75 eV. A zero can also be false where the real crystal has a lower symmetry."}, "caution": "The crystal's structure or ground state is in some doubt; see the notes after the results.", "structure": {"cell": {"a": 4.445, "c": 10.252}, "sites": [["K", "2g", 0, 0, 0.2376], ["Zn", "1c", "1/3", "2/3", 0], ["Zn", "1f", "2/3", "1/3", 0.5], ["Bi", "1d", "1/3", "2/3", 0.5], ["As", "1e", "2/3", "1/3", 0]], "relaxed_in": "r²SCAN+rVV10", "starting_structure": "a calculated one from the Open Quantum Materials Database"}, "values": {"band_gap_eV": 0.0, "band_gap_with_spin_orbit_eV": 0.0}, "ground_state": {"method": "r²SCAN+rVV10", "program": "dft", "energy_above_hull_meV_per_atom": 53, "band_gap_eV": 0.0, "band_gap_with_spin_orbit_eV": 0.0, "magnetic_order": "none"}, "notes_on_the_results": {"notes": ["The bands touch, cross or nearly do, so any gap is under 0.05 eV.", "The band edges aren't followed once the gap has closed, so how far the bands overlap or have crossed is unknown.", "When HSE06 is made self-consistent with spin–orbit coupling, any gap is still under 0.05 eV.", "The remaining notes are on the crystal's structure and ground state.", "The ground state's bands, in r²SCAN+rVV10, touch or overlap only slightly, and that functional can close a real gap."]}, "run_times": {"this_property": ["HSE06 single point with band energies (6 atoms, 108 k-points, bands at 3 k-points): 30 s on 16 vCPUs (Intel Xeon).", "HSE06+SOC single point with band energies, 7 runs (6 atoms, 108 k-points): from 5.2 min (bands at 20 k-points) to 19 min (bands at 21 k-points) on 16 vCPUs, summing to 96 min.", "Together these used 26 vCPU-hours."]}}